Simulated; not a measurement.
{"formula": "Hf2V3Ni", "space_group": "R-3m", "property": "electric field gradients and quadrupole couplings", "method": {"name": "r²SCAN", "program": "our DFT code", "known_error": "In our tests on 74 crystals, 83 quadrupole couplings of various elements lay typically 10% from the measured ones, and within 25% four times in five, though small ones can be far off."}, "notes": ["The gradients are for atoms at rest. Vzz is the tensor's principal value of largest size. A coupling is the size of eQVzz/h, for the isotope's tabulated quadrupole moment Q (Stone, IAEA, INDC(NDS)-0833, 2021).", "Spin–orbit coupling is left out, which can move the gradients at and beside Hf. In our tests it moved some heavy elements' by next to nothing, and Bi's in Bi₂Se₃ by over half.", "The gradient at Ni is less sure than the known error says. In our repeats of gradients over 0.3 × 10²¹ V/m² that passed our other checks, our DFT code's and VASP's sizes differed by over a quarter at 17 of 48 sites of Ni and 12 of 44 of Ir, against 4% of all others."], "caution": "Some of these results are doubtful; see the notes after them.", "values": {"sites": {"Hf": {"Vzz_1e21_V_per_m2": -13.6, "asymmetry": 0.0, "isotope": "177Hf", "quadrupole_coupling_size_MHz": 1108, "highest_NQR_line_MHz": 237}, "V": {"Vzz_1e21_V_per_m2": -2.25, "asymmetry": 0.26, "Vzz_axis": "at 86° to its shortest bond (to V)", "isotope": "51V", "quadrupole_coupling_size_MHz": 2.83, "highest_NQR_line_MHz": 0.603}, "Ni": {"Vzz_1e21_V_per_m2": -1.72, "asymmetry": 0.0, "isotope": "61Ni", "quadrupole_coupling_size_MHz": 6.73, "highest_NQR_line_MHz": 3.37}}}, "structure": {"cell": {"a": 5.02, "c": 12.794}, "sites": [["Hf", "6c", 0, 0, 0.3738], ["V", "9d", 0.5, 0, 0.5], ["Ni", "3a", 0, 0, 0]], "relaxed_in": "r²SCAN", "starting_structure": "a calculated one from the Alexandria database"}, "ground_state": {"method": "r²SCAN", "program": "our DFT code", "energy_above_hull_meV_per_atom": 1, "magnetic_order": "none"}, "notes_on_the_results": {"notes": ["By Löwdin's projections, V's d orbitals hold 4.03 electrons, and dxy + dx²−y² − (dxz + dyz)/2 − dz² is +0.16, with z along the axis of Vzz. These counts move charge from anions to cations, so they compare only between sites with like neighbours, and to about 0.03 electron. A positive imbalance makes Vzz more positive, but uneven p orbitals, which aren't counted, often outweigh it.", "At Hf and Ni, a coarser mesh of k-points may change the gradient by up to a quarter, or by 0.04 × 10²¹ V/m² where it is small."]}, "run_times": {"this_property": ["Our DFT code, r²SCAN single point with electric field gradients (6 atoms, 16×16×16 k-mesh): 15 s on 16 vCPUs (AMD EPYC).", "Our DFT code, r²SCAN single point with electric field gradients (6 atoms, 13×13×13 k-mesh): 34 s on 4 vCPUs (AMD EPYC).", "Our DFT code, r²SCAN single point (6 atoms, 1,024 k-points): 23 s on 4 vCPUs (AMD EPYC).", "Together these used 7.8 vCPU-minutes."]}}